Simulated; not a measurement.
{"formula": "VOF2", "space_group": "P3_1", "property": "magnetic ground state among collinear orders", "method": {"name": "r²SCAN+U (U = 1 eV on V)", "program": "dft", "known_error": "On oxides and halides with a U in our tests, it told rightly whether a magnet has a net moment or is an antiferromagnet in 158 of 184, missed measured ordered moments by 0.3 μB on average, and gave an order to 10 of 11 that really have none. Its competing phases and elements may have used any of our builds. Put on one zero, their energies agreed within 0.13 meV per atom in nine of ten, but about one magnetic run in fifty ended in another state."}, "notes": ["The moments are spins alone, and a site's is that within a sphere whose radius is about 0.4 of its atom's shortest bond.", "A label such as V1 counts that element's sites, in the structure's order.", "In our tests on five chlorides and bromides, the gap in r²SCAN with a U was up to 1.5 eV too narrow. We have tested no fluoride, whose gap may be several eV too narrow.", "A U can give moments to a compound with one d electron that really has none, as it does the metal SrVO₃, and VO₂, whose ions really pair."], "caution": "Some of these results are doubtful; see the notes after them.", "structure": {"cell": {"a": 5.125, "c": 13.162}, "sites": [["V", "3a", 0.0034, 0.3707, 0], ["V", "3a", 0.0217, 0.3475, 0.4997], ["O", "3a", 0.2515, 0.6866, 0.0943], ["O", "3a", 0.4297, 0.3574, 0.2565], ["F", "3a", 0.0165, 0.764, 0.267], ["F", "3a", 0.0185, 0.9215, 0.7624], ["F", "3a", 0.054, 0.6565, 0.5934], ["F", "3a", 0.602, 0.3282, 0.7589]], "relaxed_in": "r²SCAN+U (U = 1 eV on V)", "starting_structure": "a calculated one from the Alexandria database"}, "values": {"magnetic_order": "antiferromagnetic", "kind_of_order_is_decided_in_this_method": true, "net_moment_μB_per_formula_unit": 0.0, "site_moments_μB": {"V1": [0.7, -0.7], "V2": [0.81, -0.81], "O1": [0.14, -0.14], "O2": [0.11, -0.11]}, "list_of_orders": [{"order": "the ground state's order (spins opposed in none of the V1–V2 pairs at 3.48 Å, all at 3.63 Å, all at 3.64 Å and all at 3.79 Å)", "energy_meV_per_magnetic_atom": -1.3}, {"order": "spins opposed in none of the V1–V2 pairs at 3.48 Å, 2/3 at 3.63 Å, none at 3.64 Å and 2/3 at 3.79 Å", "energy_meV_per_magnetic_atom": -1.2}, {"order": "spins opposed in none of the V1–V2 pairs at 3.48 Å, all at 3.63 Å, 1/3 at 3.64 Å and 1/3 at 3.79 Å", "energy_meV_per_magnetic_atom": -1.2}, {"order": "spins opposed in none of the V1–V2 pairs at 3.48 Å, 2/3 at 3.63 Å, 2/3 at 3.64 Å and 2/3 at 3.79 Å", "energy_meV_per_magnetic_atom": -0.9}, {"order": "parallel spins", "energy_meV_per_magnetic_atom": 0}, {"order": "spins opposed in all of the V1–V2 pairs at 3.48 Å, all at 3.63 Å, all at 3.64 Å and all at 3.79 Å", "energy_meV_per_magnetic_atom": 25}]}, "ground_state": {"method": "r²SCAN+U", "program": "dft", "energy_above_hull_meV_per_atom": 18}, "notes_on_the_results": {"notes": ["By their coarse meshes of k-points, the list's energies can be several meV off.", "The crystal lies 18 meV per atom above another structure of this formula, one from our own calculations in space group Cc.", "Spins are parallel out to 3.48 Å, and opposed in all of the V1–V2 pairs at 3.63 Å and in all at 3.64 Å. The spins form (001) layers 2.2 Å apart, two up and two down. The pairs that O or F bridges at over 140° are V–O–V at 3.48 Å (153°) and 3.64 Å (156°), half opposed; and V–F–V at 3.73 to 3.86 Å (150 to 155°), 1/3 opposed.", "This is the lowest state found from 23 collinear starts. The list's distances and energies, per V, are from rougher runs with fewer k-points, on the structure relaxed from parallel spins. With the full k-points, and relaxed only where that promised a gain, this state lies 1.3 meV per V below parallel spins. Relaxing this order promised next to no gain, so its structure is the one to which the parallel start relaxed. The list leaves out further states, from −0.5 up.", "The electrons with a U may settle in several states, and this is the lowest that a search found in this cell."]}}